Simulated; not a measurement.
{"series": "On the (10-14) face of a dichloride of the CdCl₂ type, a metal atom takes 1 HCOO in exchange for the surface's halide", "what_changes": "the compound", "about": "These values are gathered from the members' own records, and the series may have further members that aren't given here. A pair of members is compared in the methods that have both. The methods disagree on it if two put it in opposite orders, each by more than any stated margin, and it's otherwise too close to tell if one is within that margin. Signs are counted likewise. A percentage is null where the mean size is within the margin. Agreement between methods doesn't show that they're right.", "quantities": [{"quantity": "the energy to take up the last ligand from its acid, in eV", "methods_and_checks": ["A model of a step in thermal atomic layer etching. Materials and reagents are varied systematically, so this pair needn't be a known or workable etch. Each value is the energy of its equation's right side less the left, so a large positive one is a very unfavourable step. What isn't in square brackets is a gas. Each gas is the one written molecule, though some would condense or form dimers, as those of Al and Ga do strongly. Plane-wave PAW DFT, with no zero-point terms. Learned potentials proposed the structures, r²SCAN+rVV10 converged them, and any other method is a single point on those. RPBE has no dispersion term, so can put a state that dispersion binds, as it does a large adsorbed molecule, far too high. This sort missed our check against the temperatures at which chlorosilanes and TiCl₄ begin to etch fluoride powders, which tests only an order. Over 17 cases, the energy of an atom's whole removal from one flat face in r²SCAN+rVV10 put 28 of 38 like pairs (74%) in the measured order, where the mark was 75% and chance gives 50%. Those cases rest on seven slabs, and no other ligand or sort of surface was tested. With two or more ligands on the atom, one search alone can miss a far lower form. "], "members": [{"member": "CoCl₂", "note": "[surface] + HCOOH → [Co with 1 HCOO] + HCl. HSE06-D3(BJ) is less sure here.", "r²SCAN+rVV10": 0.15, "HSE06-D3(BJ)": 0.31, "rev-vdW-DF2": 0.22, "ωB97M-V": 0.18}, {"member": "MgCl₂", "note": "[surface] + HCOOH → [Mg with 1 HCOO] + HCl.", "r²SCAN+rVV10": -0.17, "HSE06-D3(BJ)": -0.07, "rev-vdW-DF2": -0.13, "RPBE": 0.14, "ωB97M-V": -0.17}, {"member": "MnCl₂", "note": "[surface] + HCOOH → [Mn with 1 HCOO] + HCl.", "r²SCAN+rVV10": 0.12, "HSE06-D3(BJ)": 0.25, "rev-vdW-DF2": 0.18, "RPBE": 0.45, "ωB97M-V": 0.14}, {"member": "NiCl₂", "note": "[surface] + HCOOH → [Ni with 1 HCOO] + HCl.", "r²SCAN+rVV10": 0.37, "HSE06-D3(BJ)": 0.52, "rev-vdW-DF2": 0.49, "RPBE": 0.64, "ωB97M-V": 0.36}]}, {"quantity": "the energy for the atom to leave with its ligands, in eV", "methods_and_checks": ["A model of a step in thermal atomic layer etching. Materials and reagents are varied systematically, so this pair needn't be a known or workable etch. Each value is the energy of its equation's right side less the left, so a large positive one is a very unfavourable step. What isn't in square brackets is a gas. Each gas is the one written molecule, though some would condense or form dimers, as those of Al and Ga do strongly. Plane-wave PAW DFT, with no zero-point terms. Learned potentials proposed the structures, r²SCAN+rVV10 converged them, and any other method is a single point on those. RPBE has no dispersion term, so can put a state that dispersion binds, as it does a large adsorbed molecule, far too high. This sort missed our check against the temperatures at which chlorosilanes and TiCl₄ begin to etch fluoride powders, which tests only an order. Over 17 cases, the energy of an atom's whole removal from one flat face in r²SCAN+rVV10 put 28 of 38 like pairs (74%) in the measured order, where the mark was 75% and chance gives 50%. Those cases rest on seven slabs, and no other ligand or sort of surface was tested. With two or more ligands on the atom, one search alone can miss a far lower form. "], "members": [{"member": "CoCl₂", "note": "[Co with 1 HCOO] → [vacancy] + CoCl(HCOO). HSE06-D3(BJ) is less sure here.", "r²SCAN+rVV10": 2.91, "HSE06-D3(BJ)": 2.96, "rev-vdW-DF2": 2.23, "RPBE": 0.74, "ωB97M-V": 3.1}, {"member": "MgCl₂", "note": "[Mg with 1 HCOO] → [vacancy] + MgCl(HCOO).", "r²SCAN+rVV10": 3.32, "HSE06-D3(BJ)": 3.36, "rev-vdW-DF2": 2.97, "RPBE": 1.71, "ωB97M-V": 3.35}, {"member": "MnCl₂", "note": "[Mn with 1 HCOO] → [vacancy] + MnCl(HCOO).", "r²SCAN+rVV10": 2.9, "HSE06-D3(BJ)": 3.0, "rev-vdW-DF2": 2.38, "RPBE": 0.96, "ωB97M-V": 3.11}, {"member": "NiCl₂", "note": "[Ni with 1 HCOO] → [vacancy] + NiCl(HCOO).", "r²SCAN+rVV10": 3.28, "HSE06-D3(BJ)": 3.05, "rev-vdW-DF2": 2.69, "RPBE": 1.24, "ωB97M-V": 3.29}], "agreement": {"margin": 0.03, "all methods but RPBE": {"on_each_member's_sign": {"agree": 4, "disagree": 0}, "on_each_pair's_order": {"agree": 5, "disagree": 0, "too_close_to_tell": 1}}, "all methods": {"on_each_member's_sign": {"agree": 4, "disagree": 0}, "on_each_pair's_order": {"agree": 5, "disagree": 0, "too_close_to_tell": 1}}, "HSE06-D3(BJ) against r²SCAN+rVV10": {"on_each_member's_sign": {"agree": 4, "disagree": 0}, "on_each_pair's_order": {"agree": 5, "disagree": 0, "too_close_to_tell": 1}, "mean_difference": -0.01, "mean_absolute_difference_as_percent_of_the_mean_size": 3.4, "mean_absolute_difference_in_changes_between_members_as_percent_of_their_mean_size": 61.3}, "rev-vdW-DF2 against r²SCAN+rVV10": {"on_each_member's_sign": {"agree": 4, "disagree": 0}, "on_each_pair's_order": {"agree": 5, "disagree": 0, "too_close_to_tell": 1}, "mean_difference": -0.535, "mean_absolute_difference_as_percent_of_the_mean_size": 17.2, "mean_absolute_difference_in_changes_between_members_as_percent_of_their_mean_size": 65.0}, "ωB97M-V against r²SCAN+rVV10": {"on_each_member's_sign": {"agree": 4, "disagree": 0}, "on_each_pair's_order": {"agree": 5, "disagree": 0, "too_close_to_tell": 1}, "mean_difference": 0.11, "mean_absolute_difference_as_percent_of_the_mean_size": 3.5, "mean_absolute_difference_in_changes_between_members_as_percent_of_their_mean_size": 46.6}, "RPBE against r²SCAN+rVV10": {"on_each_member's_sign": {"agree": 4, "disagree": 0}, "on_each_pair's_order": {"agree": 5, "disagree": 0, "too_close_to_tell": 1}, "mean_difference": -1.94, "mean_absolute_difference_as_percent_of_the_mean_size": 62.5, "mean_absolute_difference_in_changes_between_members_as_percent_of_their_mean_size": 109.2}}}, {"quantity": "the energy of the whole removal from this site, in eV", "methods_and_checks": ["A model of a step in thermal atomic layer etching. Materials and reagents are varied systematically, so this pair needn't be a known or workable etch. Each value is the energy of its equation's right side less the left, so a large positive one is a very unfavourable step. What isn't in square brackets is a gas. Each gas is the one written molecule, though some would condense or form dimers, as those of Al and Ga do strongly. Plane-wave PAW DFT, with no zero-point terms. Learned potentials proposed the structures, r²SCAN+rVV10 converged them, and any other method is a single point on those. RPBE has no dispersion term, so can put a state that dispersion binds, as it does a large adsorbed molecule, far too high. This sort missed our check against the temperatures at which chlorosilanes and TiCl₄ begin to etch fluoride powders, which tests only an order. Over 17 cases, the energy of an atom's whole removal from one flat face in r²SCAN+rVV10 put 28 of 38 like pairs (74%) in the measured order, where the mark was 75% and chance gives 50%. Those cases rest on seven slabs, and no other ligand or sort of surface was tested. With two or more ligands on the atom, one search alone can miss a far lower form. "], "members": [{"member": "CoCl₂", "note": "[surface] + HCOOH → [vacancy] + CoCl(HCOO) + HCl. HSE06-D3(BJ) is less sure here.", "r²SCAN+rVV10": 3.06, "HSE06-D3(BJ)": 3.27, "rev-vdW-DF2": 2.45, "RPBE": 1.28, "ωB97M-V": 3.28}, {"member": "MgCl₂", "note": "[surface] + HCOOH → [vacancy] + MgCl(HCOO) + HCl.", "r²SCAN+rVV10": 3.15, "HSE06-D3(BJ)": 3.29, "rev-vdW-DF2": 2.84, "RPBE": 1.85, "ωB97M-V": 3.18}, {"member": "MnCl₂", "note": "[surface] + HCOOH → [vacancy] + MnCl(HCOO) + HCl.", "r²SCAN+rVV10": 3.02, "HSE06-D3(BJ)": 3.25, "rev-vdW-DF2": 2.56, "RPBE": 1.41, "ωB97M-V": 3.25}, {"member": "NiCl₂", "note": "[surface] + HCOOH → [vacancy] + NiCl(HCOO) + HCl.", "r²SCAN+rVV10": 3.65, "HSE06-D3(BJ)": 3.56, "rev-vdW-DF2": 3.18, "RPBE": 1.87, "ωB97M-V": 3.65}], "agreement": {"margin": 0.03, "all methods but RPBE": {"on_each_member's_sign": {"agree": 4, "disagree": 0}, "on_each_pair's_order": {"agree": 3, "disagree": 3}}, "all methods": {"on_each_member's_sign": {"agree": 4, "disagree": 0}, "on_each_pair's_order": {"agree": 2, "disagree": 3, "too_close_to_tell": 1}}, "HSE06-D3(BJ) against r²SCAN+rVV10": {"on_each_member's_sign": {"agree": 4, "disagree": 0}, "on_each_pair's_order": {"agree": 4, "disagree": 0, "too_close_to_tell": 2}, "mean_difference": 0.123, "mean_absolute_difference_as_percent_of_the_mean_size": 5.2, "mean_absolute_difference_in_changes_between_members_as_percent_of_their_mean_size": 52.0}, "rev-vdW-DF2 against r²SCAN+rVV10": {"on_each_member's_sign": {"agree": 4, "disagree": 0}, "on_each_pair's_order": {"agree": 5, "disagree": 1}, "mean_difference": -0.462, "mean_absolute_difference_as_percent_of_the_mean_size": 14.4, "mean_absolute_difference_in_changes_between_members_as_percent_of_their_mean_size": 46.0}, "ωB97M-V against r²SCAN+rVV10": {"on_each_member's_sign": {"agree": 4, "disagree": 0}, "on_each_pair's_order": {"agree": 3, "disagree": 2, "too_close_to_tell": 1}, "mean_difference": 0.12, "mean_absolute_difference_as_percent_of_the_mean_size": 3.7, "mean_absolute_difference_in_changes_between_members_as_percent_of_their_mean_size": 44.4}, "RPBE against r²SCAN+rVV10": {"on_each_member's_sign": {"agree": 4, "disagree": 0}, "on_each_pair's_order": {"agree": 4, "disagree": 1, "too_close_to_tell": 1}, "mean_difference": -1.62, "mean_absolute_difference_as_percent_of_the_mean_size": 50.2, "mean_absolute_difference_in_changes_between_members_as_percent_of_their_mean_size": 81.3}}}, {"quantity": "the energy of the whole removal from the bulk crystal, in eV", "methods_and_checks": ["A model of a step in thermal atomic layer etching. Materials and reagents are varied systematically, so this pair needn't be a known or workable etch. Each value is the energy of its equation's right side less the left, so a large positive one is a very unfavourable step. What isn't in square brackets is a gas. Each gas is the one written molecule, though some would condense or form dimers, as those of Al and Ga do strongly. Plane-wave PAW DFT, with no zero-point terms. Learned potentials proposed the structures, r²SCAN+rVV10 converged them, and any other method is a single point on those. RPBE has no dispersion term, so can put a state that dispersion binds, as it does a large adsorbed molecule, far too high. This sort missed our check against the temperatures at which chlorosilanes and TiCl₄ begin to etch fluoride powders, which tests only an order. Over 17 cases, the energy of an atom's whole removal from one flat face in r²SCAN+rVV10 put 28 of 38 like pairs (74%) in the measured order, where the mark was 75% and chance gives 50%. Those cases rest on seven slabs, and no other ligand or sort of surface was tested. With two or more ligands on the atom, one search alone can miss a far lower form. "], "members": [{"member": "CoCl₂", "note": "[Co's share of the crystal] + HCOOH → CoCl(HCOO) + HCl.", "r²SCAN+rVV10": 2.52, "HSE06-D3(BJ)": 2.6, "rev-vdW-DF2": 2.22, "RPBE": 1.17, "ωB97M-V": 2.55}, {"member": "MgCl₂", "note": "[Mg's share of the crystal] + HCOOH → MgCl(HCOO) + HCl.", "r²SCAN+rVV10": 2.47, "HSE06-D3(BJ)": 2.6, "rev-vdW-DF2": 2.19, "RPBE": 1.39, "ωB97M-V": 2.49}, {"member": "MnCl₂", "note": "[Mn's share of the crystal] + HCOOH → MnCl(HCOO) + HCl.", "r²SCAN+rVV10": 2.5, "HSE06-D3(BJ)": 2.65, "rev-vdW-DF2": 2.15, "RPBE": 1.2, "ωB97M-V": 2.63}, {"member": "NiCl₂", "note": "[Ni's share of the crystal] + HCOOH → NiCl(HCOO) + HCl.", "r²SCAN+rVV10": 2.84, "HSE06-D3(BJ)": 2.82, "rev-vdW-DF2": 2.46, "RPBE": 1.37, "ωB97M-V": 2.81}], "agreement": {"margin": 0.03, "all methods but RPBE": {"on_each_member's_sign": {"agree": 4, "disagree": 0}, "on_each_pair's_order": {"agree": 3, "disagree": 2, "too_close_to_tell": 1}}, "all methods": {"on_each_member's_sign": {"agree": 4, "disagree": 0}, "on_each_pair's_order": {"agree": 2, "disagree": 3, "too_close_to_tell": 1}}, "HSE06-D3(BJ) against r²SCAN+rVV10": {"on_each_member's_sign": {"agree": 4, "disagree": 0}, "on_each_pair's_order": {"agree": 3, "disagree": 0, "too_close_to_tell": 3}, "mean_difference": 0.085, "mean_absolute_difference_as_percent_of_the_mean_size": 3.7, "mean_absolute_difference_in_changes_between_members_as_percent_of_their_mean_size": 49.6}, "rev-vdW-DF2 against r²SCAN+rVV10": {"on_each_member's_sign": {"agree": 4, "disagree": 0}, "on_each_pair's_order": {"agree": 3, "disagree": 0, "too_close_to_tell": 3}, "mean_difference": -0.328, "mean_absolute_difference_as_percent_of_the_mean_size": 12.7, "mean_absolute_difference_in_changes_between_members_as_percent_of_their_mean_size": 31.0}, "ωB97M-V against r²SCAN+rVV10": {"on_each_member's_sign": {"agree": 4, "disagree": 0}, "on_each_pair's_order": {"agree": 4, "disagree": 0, "too_close_to_tell": 2}, "mean_difference": 0.0375, "mean_absolute_difference_as_percent_of_the_mean_size": 2.0, "mean_absolute_difference_in_changes_between_members_as_percent_of_their_mean_size": 43.4}, "RPBE against r²SCAN+rVV10": {"on_each_member's_sign": {"agree": 4, "disagree": 0}, "on_each_pair's_order": {"agree": 2, "disagree": 1, "too_close_to_tell": 3}, "mean_difference": -1.3, "mean_absolute_difference_as_percent_of_the_mean_size": 50.3, "mean_absolute_difference_in_changes_between_members_as_percent_of_their_mean_size": 108.0}}}]}